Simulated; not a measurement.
{"formula": "CsYCdSe3", "space_group": "Cmcm", "property": "point defect", "of": {"defect": "Ba on Cs's site"}, "method": {"name": "r²SCAN+rVV10 supercell at one k-point, searched from several starting structures in PBEsol, corrected for its size, and set against HSE06's band edges", "program": "VASP 6.6.1, with our DFT code for the band edges and the permittivity, and pydefect 0.10.1 for the correction"}, "notes": ["Charges from +1 to −1 were calculated, in a supercell of 48 atoms whose images lie 10.2 Å apart. There, at one mean-value k-point, away from Γ, VASP relaxed eleven defect structures with PBEsol, and then, with r²SCAN+rVV10, the best at each charge that the defect held. A relaxation stops, often at its first step in the second functional, once it is predicted to gain under 4 meV more in the first or 8 meV in the second, and that gain is counted. One that runs out of steps may have up to 50 meV left. The size correction (after Kumagai and Oba) uses a static permittivity of 7.0 to 13.3 by axis.", "This Ba has its usual valence at a charge of +1, so at −1 the last electrons may be trapped on the host's atoms beside it. Only the nearest neighbours are listed, so longer bonds may be left out. HSE06 often makes so wide a gap too narrow, by a few tenths of an eV or, in the widest, by over 2 eV, so levels may lie further from one edge or both than is given, and one just inside the true gap may be missed. The edges' error also passes into the formation energies of charged states, and of those with a shallow or localised carrier.", "The remaining notes are on the crystal's structure and ground state.", "The gap in r²SCAN+rVV10 is typically 20 to 30% too narrow, by our tests."], "caution": "Some of these results are doubtful; see the notes after them.", "structure": {"cell": {"a": 4.247, "b": 15.82, "c": 11.094}, "sites": [["Cs", "4c", 0, 0.2571, 0.25], ["Y", "4a", 0, 0, 0], ["Cd", "4c", 0, 0.5431, 0.25], ["Se", "4c", 0, 0.9407, 0.25], ["Se", "8f", 0, 0.379, 0.5444]], "relaxed_in": "r²SCAN+rVV10", "starting_structure": "a measured one from the Crystallography Open Database"}, "values": {"host_band_gap_eV": 3.14, "stable_charges": [1, -1], "further_charges_may_be_stable": true, "transition_levels": [{"charges": "+1/-1", "above_valence_band_eV": 2.75, "below_conduction_band_eV": 0.39}], "formation_energy_with_fermi_level_at_valence_band_top_eV": {"+1": -0.77, "-1": 4.73}, "formation_energy_with_fermi_level_in_mid_gap_eV": 0.8, "growth_for_these_energies": {"favours_the_defect": "most", "chemical_potentials_from_elements_at_0_K_eV": {"Ba": -3.4, "Cs": -1.75}, "in_equilibrium_with": ["elemental Cd", "solid BaY₂Se₄ from the Materials Project", "solid Cs₂Cd₃Se₄ (structure by analogy)"]}}, "ground_state": {"method": "r²SCAN+rVV10", "program": "our DFT code", "energy_above_hull_meV_per_atom": 0, "magnetic_order": "none"}, "notes_on_the_results": {"notes": ["Aligned by the mean electrostatic potential, HSE06's valence-band top lies 0.28 eV below r²SCAN+rVV10's, and its conduction-band bottom 0.19 eV above r²SCAN+rVV10's, whose gap is 2.66 eV with the supercell's settings. Unless it is said below, a deep level stays put while those edges move, so its depth changes by that edge's shift.", "The level (+1/−1) takes more than one electron at once, but there the charge 0 lies 0.04 eV higher with its electron self-trapped (and its self-interaction taken out), so near that a negative U isn't shown.", "At a charge of +1, it has 8 Se at 3.51 to 3.80 Å, 2 Cd at 3.95 to 4.04 Å and 2 Cs at 4.36 to 4.40 Å, where Cs had 8 Se at 3.60 to 3.79 Å, 2 Cd at 4.00 Å and 2 Cs at 4.25 Å. At a charge of −1, it has 8 Se at 3.14 to 3.84 Å, 2 Cd at 3.98 to 4.05 Å and 2 Cs at 4.35 to 4.40 Å, where Cs had 8 Se at 3.60 to 3.79 Å, 2 Cd at 4.00 Å and 2 Cs at 4.25 Å, and one Se atom has moved 0.9 Å towards the defect's site.", "The following capture's numbers are only for information, and aren't settled, since one of its two states is never stable. At a charge of 0 the defect can capture a hole from the valence-band top, which frees 2.79 eV. The atoms then move, by 3.3 amu^½ Å in mass-weighted distance, and give 0.30 eV to phonons, so the emission peaks at 2.49 eV. Of that relaxation, 0.16 eV is the correction for the cell's size, mostly for the ions' polarisation beyond it. The motion and its forces are only those within the cell. By the forces that set off that motion, the phonons' mean energy is 17 meV, and so the Huang–Rhys factor is 17. That makes the band 0.17 eV wide at half its height in the cold, and 0.30 eV at 300 K. The two states' parabolas cross 5.2 eV up, which is the classical barrier to capture without light. Any error in HSE06's gap passes into these energies. This capture is at the level (+1/0), 2.79 eV above the valence-band top and 0.35 eV below the conduction-band bottom. That isn't among the levels above, since the state at a charge of 0 misses being stable by 0.04 eV where it comes nearest. In that state the electron traps itself. 27% of its orbital is on one Y, with 37% in all on three more Y and 9% on one Ba, up to 8.0 Å away. The first Y's 6 bonds to Se, of 2.88 to 2.95 Å, lengthen by between 0.00 and 0.08 Å. Farther out, one Ba at 4.82 Å moves most, by 0.22 Å inwards.", "At a charge of −1 the extra electrons spread widely from each of the search's usual starting structures that settled in PBEsol, whose conduction band lies too low. So four distorted starting structures were relaxed again at a k-point where that band lies 0.27 eV higher. The lowest structure that kept those electrons localised was relaxed in r²SCAN+rVV10 at the usual k-point, and kept them there too.", "With the Fermi level at the valence-band top, the formation energy is 2.02 eV at a charge of 0. By these runs that charge is never stable.", "With the Fermi level less than 0.77 eV above the valence-band top its energy is below zero, so it would form until it had pushed the Fermi level back."], "on_the_method": {"known_error": "Twenty donors' levels were 0.15 eV from measured ones on average, but the seven deeper than 0.1 eV were 0.4 off and the worst 1.4; formation energies were 0.5 eV off for Schottky and Frenkel pairs, nearly all in halides, and a like calculation of neutral oxygen vacancies was 0.8 eV off."}}, "run_times": {"this_property": ["Our DFT code, r²SCAN single point, 2 runs (12 atoms): 15 s (24 k-points) and 19 s (120 k-points) on 4 vCPUs (AMD EPYC).", "Our DFT code, r²SCAN single point with band energies (12 atoms, 24 k-points, bands at 49 k-points): 9 s on 16 vCPUs (Intel Xeon).", "Our DFT code, r²SCAN single point with band energies (12 atoms, 24 k-points, bands at 8 k-points): 12 s on 4 vCPUs (AMD EPYC).", "Our DFT code, HSE06 single point with band energies (12 atoms, 24 k-points, bands at 1 k-point): 77 s on 16 vCPUs (AMD EPYC).", "Our DFT code, r²SCAN single point with band energies (12 atoms, 81 k-points, bands at 4 k-points): 21 s on 4 vCPUs (Intel Xeon).", "Our DFT code, r²SCAN DFPT Γ-point phonons, permittivity and Born charges with their ground state (12 atoms, 40 k-points, further k-points of its own for the field's response): 59 s on 16 vCPUs (AMD EPYC).", "pydefect, finite-size charge corrections, 17 runs: 1 to 4 s each on 4 vCPUs, summing to 34 s.", "Its runs, timed or not, include those on the perfect crystal, and any on an element, but not those behind its hull of competing phases."]}}